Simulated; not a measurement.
{"formula": "Tl5Nb2S4Cl9", "space_group": "Immm", "property": "large polarons", "method": {"name": "r²SCAN+rVV10, by Fröhlich's model and Feynman's solution of it, from the band masses, the Born charges and the vibrations at Γ, with the response to a field in r²SCAN", "program": "dft", "known_error": "In our tests on six simple semiconductors and halides, the electrons' coupling lay within 20% of the value that follows from measurements in five (listed by Devreese, arXiv:cond-mat/0004497) and was half of it in CuCl (whose measured phonon we took from memory), and holes, edges of d or f bands and compounds of Pb, Bi or Po weren't tested."}, "notes": ["The values leave out spin–orbit coupling.", "The remaining notes are on the crystal's structure and ground state.", "The gap in r²SCAN+rVV10 is typically 20 to 30% too narrow, by our tests."], "caution": "Some of these results are doubtful; see the notes after them.", "values": {"electron_frohlich_coupling": null, "electron_polaron_binding_meV": null, "electron_polaron_mass_m_e": null, "hole_frohlich_coupling": null, "hole_polaron_binding_meV": null, "hole_polaron_mass_m_e": null, "mean_longitudinal_polar_phonon_meV": null}, "structure": {"cell": {"a": 6.939, "b": 9.411, "c": 15.686}, "sites": [["Tl", "2a", 0, 0, 0], ["Tl", "8l", 0, 0.2834, 0.3343], ["Nb", "4j", 0.5, 0, 0.4079], ["S", "8n", 0.2558, 0.3932, 0], ["Cl", "2b", 0, 0.5, 0.5], ["Cl", "8l", 0, 0.2343, 0.1379], ["Cl", "8m", 0.2525, 0, 0.2891]], "relaxed_in": "r²SCAN+rVV10", "starting_structure": "a calculated one from the Materials Project"}, "ground_state": {"method": "r²SCAN+rVV10", "program": "dft", "energy_above_hull_meV_per_atom": 0, "magnetic_order": "none"}, "notes_on_the_results": {"notes": ["A vibration at Γ is imaginary, at 46i cm⁻¹, so the crystal would distort. That vibration's kinetic energy is 88% Cl and 11% Tl. The model can't be solved with that vibration. ε∞, which doesn't depend on the vibrations, is 4.77."]}, "run_times": {"this_property": ["r²SCAN+rVV10 finite-difference Γ-point phonons with their ground state (20 atoms, 32 k-points): 3.5 min on 16 vCPUs (Intel Xeon).", "r²SCAN DFPT permittivity and Born charges with their ground state (20 atoms, 32 k-points, further k-points of its own for the field's response): 29 s on 16 vCPUs (AMD EPYC).", "r²SCAN+rVV10 single point with band energies, 2 runs (20 atoms, 24 k-points, bands at 98 k-points): 29 to 34 s each on 16 vCPUs (Intel Xeon).", "Together these used 81 vCPU-minutes."]}}